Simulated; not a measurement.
{"formula": "MgInRhO4", "space_group": "P4_122", "property": "band gap", "method": {"name": "HSE06, without phonons or spin–orbit coupling, but for the values that name the coupling", "program": "dft", "known_error": "In our tests on 13 compounds of Ru, Rh or Os without moments, to which it gave under 2.3 eV, HSE06's gap was always wider than the measured one, by 0.35 eV on average."}, "notes": ["If this gap lies between the filled and the empty d levels of Rh, excitations within that shell can absorb light far below it."], "values": {"band_gap_eV": 2.63, "gap_type": "indirect", "valence_top_at": "M", "conduction_bottom_at": "Γ", "least_direct_gap_eV": 2.88, "least_direct_gap_at": "Γ", "band_gap_with_spin_orbit_eV": 2.62}, "structure": {"cell": {"a": 6.128, "c": 8.687}, "sites": [["Mg", "4a", 0, 0.2445, 0], ["In", "4c", 0.2524, 0.2524, 0.375], ["Rh", "4b", 0.5, 0.2461, 0], ["O", "8d", 0.0214, 0.253, 0.7613], ["O", "8d", 0.2516, 0.4725, 0.9852]], "relaxed_in": "r²SCAN", "starting_structure": "a calculated one from the Open Quantum Materials Database"}, "ground_state": {"method": "r²SCAN", "program": "dft", "energy_above_hull_meV_per_atom": 9, "band_gap_eV": 1.3, "magnetic_order": "none"}, "notes_on_the_results": {"notes": ["The gap with spin–orbit coupling is HSE06's, less the 0.01 eV that the coupling takes from the gap in r²SCAN on this structure."]}, "run_times": {"this_property": ["HSE06 single point with band energies (28 atoms, 75 k-points, bands at 6 k-points): 68 s on 16 vCPUs (AMD EPYC).", "r²SCAN+SOC single point with band energies (28 atoms, 36 k-points, with a search for the band edges over many further k-points): 71 s on 16 vCPUs (AMD EPYC).", "Together these used 37 vCPU-minutes.", "Of these, the runs added for a study of the band edges with spin–orbit coupling (methods run: r²SCAN+SOC) used 19 vCPU-minutes.", "A calculation may also rest on runs that weren't added for it."]}}